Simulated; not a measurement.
{"formula": "La6RuTe5", "space_group": "C2/m", "property": "relaxed structure and formation energy", "method": {"name": "r²SCAN+rVV10", "program": "dft", "known_error": "On compounds with a large volume per atom in our tests, it missed measured formation enthalpies by 0.06 eV per atom and volumes by 1.7% on average. Its competing phases and elements may have used any of our builds. Put on one zero, their energies agreed within 0.13 meV per atom in nine of ten, but about one magnetic run in fifty ended in another state."}, "notes": ["A learned potential took the relaxation's first steps, and DFT finished it. No distortion of lower symmetry was looked for, except any that an order of spins or orbitals brings, so the crystal may be unstable against one.", "The values with spin–orbit coupling rest on a further run, with no atom moved and the spins started along c. All the others leave it out.", "The hull is built from a list of measured and predicted phases of these elements, in the same method. Most of those were relaxed by a learned potential and then loosely by DFT, which in a few left the potential's cell as it was.", "In our tests the cohesive energies of 22 transition metals missed by 0.4 eV per atom on average, and a compound carries its elements' errors in proportion.", "The states at the Fermi level are averaged over about 0.1 eV.", "A label such as La1 counts that element's sites, in the structure's order.", "The formation energy is relative to double hcp La, hcp Ru and trigonal Te.", "Our list of phases has no other structure of this formula, so none was compared."], "caution": "Some of these results are doubtful; see the notes after them.", "structure": {"cell": {"a": 7.93, "b": 13.63, "c": 7.855, "beta": 109.49}, "sites": [["La", "4i", 0.2184, 0, 0.7666], ["La", "8j", 0.2228, 0.1486, 0.2253], ["Ru", "2a", 0, 0, 0], ["Te", "2d", 0, 0.5, 0.5], ["Te", "4g", 0, 0.3351, 0], ["Te", "4h", 0, 0.18, 0.5]], "relaxed_in": "r²SCAN+rVV10", "before_relaxation": {"source": "a guess, made by putting other elements into another crystal's structure, and relaxing or resizing it with learned potentials", "space_group": "C2/m", "cell": {"a": 7.937, "b": 13.691, "c": 7.87, "beta": 109.6}, "sites": [["La", "4i", 0.2168, 0, 0.7697], ["La", "8j", 0.2213, 0.1477, 0.2234], ["Ru", "2a", 0, 0, 0], ["Te", "2d", 0, 0.5, 0.5], ["Te", "4g", 0, 0.3356, 0], ["Te", "4h", 0, 0.1794, 0.5]]}}, "values": {"formation_energy_eV_per_atom": -1.587, "energy_above_hull_meV_per_atom": 0, "cohesive_energy_eV_per_atom": 5.3, "band_gap_eV": 0.0, "states_at_fermi_level_per_eV_per_atom": 0.47, "unenhanced_sommerfeld_coefficient_mJ_per_K2_per_mol_of_atoms": 1.11, "density_g_per_cm3": 6.52, "volume_Å3_per_atom": 33.35, "magnetic_order": "antiferromagnetic", "kind_of_order_is_decided_in_this_method": false, "net_moment_μB_per_formula_unit": 0.0, "formation_energy_with_spin_orbit_eV_per_atom": -1.581, "band_gap_with_spin_orbit_eV": 0.0, "states_at_fermi_level_with_spin_orbit_per_eV_per_atom": 0.47, "dimensions_of_bonding": 3, "is_polar": false, "nearest_neighbours_Å": {"La–Ru": 2.88, "La–Te": 3.23}, "neighbours": {"La1": "1 Ru at 2.91 Å and 5 Te (2 at 3.27, 2 at 3.31 and 1 at 3.53 Å)", "La2": "1 Ru at 2.88 Å and 5 Te at 3.23 to 3.43 Å", "Ru": "6 La (4 at 2.88 and 2 at 2.91 Å) [octahedron]", "Te1": "6 La (4 at 3.23 and 2 at 3.53 Å)", "Te2": "6 La (4 at 3.26 and 2 at 3.27 Å)", "Te3": "6 La (2 at 3.24, 2 at 3.31 and 2 at 3.43 Å)"}, "lowest_mixture_of_other_formulas": [{"formula": "La5RuTe4", "space_group": "I4/m", "share_of_atoms": 0.833, "formation_energy_eV_per_atom": -1.517, "structure_is_from": "Alexandria"}, {"formula": "LaTe", "space_group": "Fm-3m", "share_of_atoms": 0.167, "formation_energy_eV_per_atom": -1.842, "structure_is_from": "the Materials Project"}], "energy_above_that_mixture_meV_per_atom": -15}, "notes_on_the_results": {"notes": ["Through its 5 Te, each La shares edges with 8 La, and corners with 9 La (La–Te–La 77 to 180°). That count leaves out Ru.", "The relaxed crystal is itself among the listed phases, one built by analogy with a form of La₆RuSe₅.", "The magnetic order is undecided, since the lowest states are too close to rank with confidence. DFT often gives a metal weak moments that the real one lacks, so this one's may not be real."]}, "run_times": {"relaxation_and_ground_state": ["The learned potential PET-MAD, first guess at the structure, which DFT may not use (12 atoms): 18 s on 4 vCPUs (AMD EPYC).", "r²SCAN+rVV10 single point (12 atoms, 3×3×3 k-mesh, spin-polarised): 24 s on 4 vCPUs (AMD EPYC).", "r²SCAN+rVV10 single point, 14 runs: from 11 s (12 atoms, 100 k-points, light settings) to 77 s (24 atoms, 144 k-points, spin-polarised) on 16 vCPUs (AMD EPYC), summing to 7.2 min.", "r²SCAN+rVV10 relaxation, 2 runs (spin-polarised): 41 s (12 atoms, 96 k-points, 5 steps) and 43 s (24 atoms, 48 k-points, 4 steps) on 16 vCPUs (AMD EPYC).", "r²SCAN+rVV10 single point with band energies (24 atoms, 144 k-points, bands at 120 k-points, spin-polarised): 3.2 min on 16 vCPUs (AMD EPYC).", "r²SCAN+rVV10 single point with density of states (24 atoms, 32 k-points, 256-point k-mesh for the density of states, spin-polarised): 71 s on 16 vCPUs (AMD EPYC).", "r²SCAN+rVV10+SOC single point with density of states (24 atoms, 32 k-points, 256-point k-mesh for the density of states): 6.2 min on 16 vCPUs (AMD EPYC).", "Together these used 5.1 vCPU-hours."]}}